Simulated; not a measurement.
{"material": "Nb₃Ga₂ on c-BN(001)", "family": "contacts to nitride semiconductors", "design": {"semiconductor": "c-BN", "face": "(001)", "contact": "Nb3Ga2"}, "name": "Nb₃Ga₂ on c-BN(001)", "semiconductor": "c-BN", "semiconductor_face": "(001)", "contact": "Nb3Ga2", "contact_structure": "relaxed from COD 1523839", "contact_space_group": "P4/mbm", "spin": "none, so any magnetic order is left out", "terminating_element": null, "segregated_element": null, "method": "Periodic cells of alternating semiconductor and contact, each with two interfaces and its own orientation of the contact, which takes the strain. The learned potential PET-MAD chose each cell's endings and arrangement. Our DFT code then relaxed all but the semiconductor's middle in r²SCAN (PAW, 480 eV). A barrier joins r²SCAN's Fermi level to the bulk's HSE06 band edges through the electrostatic potential in that middle, with spin–orbit coupling in the valence edge. It and the interface energy are means of the cell's two interfaces. The interface energy is against the bulk semiconductor and the strained contact, whose strain energy is the learned potential's, at the chemical potentials given, which are in the middle of any range that is left free, and against the pure element for any added atoms. That with no reservoir has each cell at the potentials that favour it least, of those that the two crystals allow. A relaxation has settled once its forces are under 0.12 eV/Å and the next step promises under 0.03 eV, or once they are under 0.35 eV/Å and two steps have gained under 0.03 eV.", "check_against_measurements": {"summary": "This method failed its comparison with measurements on such contacts. Against published electron barriers of 13 contacts on GaN and AlN, it was 1.16 eV off (root mean square), though studies of n-type and p-type layers differ by more than that among themselves. Within one study, the difference between two contacts was 1.00 eV off, which is worse than the 0.42 eV of predicting none. AlGaN₂, BN, most compounds and interface energies are unchecked. That comparison came before the search was made to favour stoichiometric faces, and a rerun of most of its cases was still worse than predicting none. The calculated gaps of GaN and AlN are 3.15 and 5.61 eV, against a measured 3.43 (Liu et al., MRS Proceedings) and 6.02 (Physical Review B 82, 075208, 2010). So these values are this method's, and aren't known to be a real contact's.", "properties": {}}, "notes": ["every interface is clean and at 0 K; the search lets the outer 3 to 4 Å of each crystal mix, which for a reactive metal can take up most or all of the contact, as that may be only 11 Å thick", "the search is short and can miss the lowest arrangement, and the barriers have no image lowering or band bending", "the k-mesh is shifted to leave out the zone's centre, so states at a band's very edge aren't sampled; a negative barrier means that the Fermi level lies in the band, and its size is rough", "VASP supplied the band edges' small steps from the k-mesh to the true extrema, and the spin–orbit shift", "in choosing the cells, any more or less N than a stoichiometric face has was priced at whichever end of the semiconductor's range of chemical potentials favours it least"], "electron_barrier_eV": 3.19, "hole_barrier_eV": 2.6, "hse06_band_gap_eV": 5.78, "interface_energy_J_per_m2": 4.14, "interface_energy_with_no_reservoir_J_per_m2": 4.32, "values_are": "means over the cells", "cells_without_a_result": 0, "barrier_standard_error_eV": 0.2, "barrier_standard_error_is": "from these cells' scatter", "chemical_potentials_against_the_elements_eV": {"B": -1.32, "N": -1.32, "Nb": -0.37, "Ga": -0.56}, "cells": [{"contact_face": "(001)", "contact_strains_percent": [4.7, 4.7], "area_angstrom2": 52.2, "formula": "B73Ga17N73Nb30", "electron_barrier_eV": 2.99, "hole_barrier_eV": 2.79, "interface_energy_J_per_m2": 3.97, "rough_electron_barriers_at_the_semiconductors_upper_and_lower_faces_from_the_field_in_its_middle_eV": [3.12, 2.85], "k_mesh": [4, 4, 1], "largest_force_eV_per_angstrom": 0.293, "relaxation_settled": true, "thickest_mixed_layer_angstrom": 0.0, "contact_atoms": 47, "contact_atoms_over_3.6_angstrom_from_the_semiconductors": 29, "structure_from_the_learned_potential": {"lattice_angstrom": [[5.11, 5.11, 0.0], [-5.11, 5.11, 0.0], [0.532, 2.643, 32.857]], "species": ["Nb", "Nb", "Ga", "Ga", "Ga", "Ga", "Nb", "Nb", "Nb", "Nb", "Nb", "Ga", "N", "N", "N", "N", "B", "B", "B", "B", "B", "B", "B", "B", "N", "N", "N", "N", "N", "N", "N", "N", "B", "B", "B", "B", "B", "B", "B", "B", "N", "N", "N", "N", "N", "N", "N", "N", "B", "B", "B", "B", "B", "B", "B", "B", "N", "N", "N", "N", "N", "N", "N", "N", "B", "B", "B", "B", "B", "B", "B", "B", "N", "N", "N", "N", "N", "N", "N", "N", "B", "B", "B", "B", "B", "B", "B", "B", "N", "N", "N", "N", "N", "N", "N", "N", "B", "B", "B", "B", "B", "B", "B", "B", "N", "N", "N", "N", "N", "N", "N", "N", "B", "B", "B", "B", "B", "B", "B", "B", "N", "N", "N", "N", "N", "N", "N", "N", "B", "B", "B", "B", "B", "B", "B", "B", "N", "N", "N", "N", "N", "N", "N", "N", "B", "B", "B", "B", "B", "B", "B", "B", "N", "N", "N", "N", "N", "B", "Nb", "Nb", "Nb", "Nb", "Nb", "Ga", "Ga", "Ga", "Nb", "Ga", "Nb", "Nb", "Nb", "Nb", "Nb", "Nb", "Nb", "Ga", "Ga", "Ga", "Ga", "Nb", "Nb", "Nb", "Nb", "Nb", "Nb", "Ga", "Ga", "Ga", "Ga", "Nb", "Nb", "Nb", "Nb"], "cartesian_positions_angstrom": [[0.368, 3.996, -11.73], [0.423, 9.094, -11.613], [-3.534, 6.562, -11.426], [2.974, 5.137, -11.376], [-2.168, 2.77, -11.325], [-0.948, 6.641, -11.201], [1.249, 6.334, -9.774], [-0.56, 1.443, -9.616], [1.821, 3.266, -9.308], [-0.915, 4.517, -9.258], [-0.391, 8.6, -9.102], [-3.395, 5.368, -9.12], [1.071, 4.971, -8.144], [3.712, 5.105, -8.123], [1.219, 7.641, -8.095], [-1.271, 2.683, -8.089], [-2.571, 2.594, -7.281], [2.474, 5.107, -7.252], [2.556, 2.575, -7.223], [4.898, 5.117, -7.21], [-2.175, 5.104, -7.219], [-0.105, 2.571, -7.176], [-0.082, 5.085, -7.108], [0.142, 7.643, -7.093], [-2.51, 6.396, -6.39], [0.006, 1.267, -6.354], [2.518, 6.391, -6.332], [-2.535, 3.862, -6.34], [-0.001, 8.958, -6.32], [2.541, 3.83, -6.311], [-0.011, 6.389, -6.271], [0.001, 3.805, -6.244], [-3.825, 6.376, -5.438], [3.803, 6.386, -5.41], [-3.804, 3.867, -5.417], [1.288, 6.386, -5.387], [3.824, 3.839, -5.392], [1.28, 3.818, -5.378], [-1.267, 6.4, -5.384], [-1.289, 3.819, -5.37], [-3.826, 5.12, -4.523], [1.282, 7.676, -4.524], [1.288, 2.537, -4.514], [3.832, 5.116, -4.514], [-1.282, 5.113, -4.502], [-1.277, 7.669, -4.51], [-1.284, 2.546, -4.511], [1.282, 5.112, -4.5], [5.113, 5.114, -3.609], [0.003, 2.548, -3.608], [-2.555, 2.553, -3.607], [-2.555, 5.113, -3.602], [2.559, 2.552, -3.602], [2.558, 5.113, -3.603], [0.002, 5.113, -3.603], [0.008, 7.668, -3.609], [0.0, 1.278, -2.71], [0.0, 3.832, -2.71], [-2.555, 3.832, -2.71], [-2.555, 6.387, -2.71], [2.555, 3.832, -2.71], [2.555, 6.387, -2.71], [0.0, 6.387, -2.71], [0.0, 8.942, -2.71], [-3.832, 3.832, -1.807], [1.278, 1.278, -1.807], [3.832, 6.387, -1.807], [-1.278, 3.832, -1.807], [-1.278, 6.387, -1.807], [3.832, 3.832, -1.807], [1.278, 3.832, -1.807], [1.278, 6.387, -1.807], [-3.832, 5.11, -0.903], [1.278, 2.555, -0.903], [-1.278, 2.555, -0.903], [-1.278, 5.11, -0.903], [-1.278, 7.665, -0.903], [3.832, 5.11, -0.903], [1.278, 5.11, -0.903], [1.278, 7.665, -0.903], [-2.555, 2.555, 0.0], [-2.555, 5.11, 0.0], [5.11, 5.11, 0.0], [0.0, 2.555, 0.0], [0.0, 5.11, 0.0], [0.0, 7.665, 0.0], [2.555, 2.555, 0.0], [2.555, 5.11, 0.0], [-2.555, 3.832, 0.903], [-2.555, 6.387, 0.903], [0.0, 1.278, 0.903], [0.0, 3.832, 0.903], [0.0, 6.387, 0.903], [0.0, 8.942, 0.903], [2.555, 3.832, 0.903], [2.555, 6.387, 0.903], [3.832, 6.387, 1.807], [-1.278, 3.832, 1.807], [-3.832, 3.832, 1.807], [1.278, 1.278, 1.807], [1.278, 3.832, 1.807], [1.278, 6.387, 1.807], [-1.278, 6.387, 1.807], [3.832, 3.832, 1.807], [-1.278, 2.555, 2.71], [-1.278, 5.11, 2.71], [-3.832, 5.11, 2.71], [1.278, 2.555, 2.71], [1.278, 5.11, 2.71], [1.278, 7.665, 2.71], [-1.278, 7.665, 2.71], [3.832, 5.11, 2.71], [5.112, 5.108, 3.608], [-0.001, 2.554, 3.596], [2.544, 7.677, 3.607], [-2.552, 5.109, 3.61], [2.562, 2.552, 3.605], [2.547, 5.116, 3.598], [0.005, 5.118, 3.6], [0.006, 7.668, 3.608], [2.566, 3.838, 4.493], [0.002, 3.835, 4.492], [0.01, 1.276, 4.503], [-2.558, 3.841, 4.516], [0.006, 8.942, 4.52], [2.538, 6.392, 4.512], [-2.536, 6.384, 4.523], [0.004, 6.391, 4.522], [-1.28, 1.292, 5.357], [1.297, 3.826, 5.365], [-1.286, 3.831, 5.384], [-1.274, 8.947, 5.394], [-3.816, 6.373, 5.398], [-1.244, 6.377, 5.427], [1.25, 6.414, 5.433], [-3.832, 3.848, 5.433], [-1.282, 2.544, 6.247], [1.302, 2.582, 6.269], [3.823, 5.123, 6.295], [1.27, 5.06, 6.324], [-1.238, 5.097, 6.337], [-1.265, 7.683, 6.339], [-3.823, 5.118, 6.342], [1.255, 7.694, 6.384], [2.546, 5.301, 7.07], [0.008, 2.619, 7.083], [-2.554, 7.538, 7.14], [-0.016, 0.069, 7.215], [0.008, 4.786, 7.198], [-2.524, 2.575, 7.245], [-2.479, 5.076, 7.281], [-0.04, 7.817, 7.316], [2.499, 6.35, 8.056], [0.038, 1.453, 8.076], [-2.585, 6.396, 8.09], [-2.367, 3.802, 8.135], [-0.094, 9.115, 8.205], [1.27, 1.372, 8.966], [-0.352, 3.459, 9.225], [0.752, 5.961, 9.18], [-1.481, 7.737, 9.36], [3.864, 5.661, 9.599], [-3.682, 3.972, 9.787], [-1.564, 5.383, 11.014], [1.99, 4.133, 11.073], [-1.72, 2.72, 11.322], [0.902, 1.436, 11.325], [-0.487, 9.17, 11.609], [0.86, 6.754, 11.64], [-3.328, 4.179, 12.993], [0.088, 4.064, 12.963], [3.338, 5.9, 13.054], [-1.916, 7.288, 12.945], [0.876, 1.513, 14.681], [0.895, 6.616, 14.697], [-0.42, 9.145, 14.613], [-1.624, 5.347, 14.728], [2.146, 4.054, 14.669], [-1.656, 2.83, 14.716], [-3.513, 4.074, 16.345], [0.165, 4.049, 16.394], [3.442, 5.866, 16.367], [-1.658, 7.384, 16.371], [0.878, 1.512, 18.056], [0.884, 6.621, 18.01], [-0.397, 9.177, 18.058], [-1.678, 5.344, 18.058], [2.194, 4.054, 18.068], [-1.695, 2.807, 18.061], [-3.479, 4.121, 19.773], [0.118, 4.068, 19.722], [3.46, 5.826, 19.742], [-1.614, 7.409, 19.789]]}, "structure_relaxed_in_r2scan": {"lattice_angstrom": [[5.11, 5.11, 0.0], [-5.11, 5.11, 0.0], [0.402, 2.676, 32.885]], "species": ["Nb", "Nb", "Ga", "Ga", "Ga", "Ga", "Nb", "Nb", "Nb", "Nb", "Nb", "Ga", "N", "N", "N", "N", "B", "B", "B", "B", "B", "B", "B", "B", "N", "N", "N", "N", "N", "N", "N", "N", "B", "B", "B", "B", "B", "B", "B", "B", "N", "N", "N", "N", "N", "N", "N", "N", "B", "B", "B", "B", "B", "B", "B", "B", "N", "N", "N", "N", "N", "N", "N", "N", "B", "B", "B", "B", "B", "B", "B", "B", "N", "N", "N", "N", "N", "N", "N", "N", "B", "B", "B", "B", "B", "B", "B", "B", "N", "N", "N", "N", "N", "N", "N", "N", "B", "B", "B", "B", "B", "B", "B", "B", "N", "N", "N", "N", "N", "N", "N", "N", "B", "B", "B", "B", "B", "B", "B", "B", "N", "N", "N", "N", "N", "N", "N", "N", "B", "B", "B", "B", "B", "B", "B", "B", "N", "N", "N", "N", "N", "N", "N", "N", "B", "B", "B", "B", "B", "B", "B", "B", "N", "N", "N", "N", "N", "B", "Nb", "Nb", "Nb", "Nb", "Nb", "Ga", "Ga", "Ga", "Nb", "Ga", "Nb", "Nb", "Nb", "Nb", "Nb", "Nb", "Nb", "Ga", "Ga", "Ga", "Ga", "Nb", "Nb", "Nb", "Nb", "Nb", "Nb", "Ga", "Ga", "Ga", "Ga", "Nb", "Nb", "Nb", "Nb"], "cartesian_positions_angstrom": [[0.516, 3.965, -11.662], [0.594, 9.094, -11.622], [-3.423, 6.518, -11.366], [3.11, 5.076, -11.379], [-2.052, 2.751, -11.396], [-0.779, 6.609, -11.26], [1.374, 6.292, -9.747], [-0.552, 1.469, -9.636], [1.848, 3.268, -9.28], [-0.913, 4.521, -9.27], [-0.37, 8.586, -9.222], [-3.462, 5.28, -9.039], [1.06, 4.95, -8.15], [3.735, 5.072, -8.125], [1.199, 7.65, -8.11], [-1.25, 2.704, -8.095], [-2.564, 2.596, -7.304], [2.51, 5.083, -7.25], [2.482, 2.575, -7.202], [4.952, 5.113, -7.239], [-2.284, 5.1, -7.219], [-0.026, 2.588, -7.212], [-0.052, 5.077, -7.123], [0.125, 7.646, -7.117], [-2.537, 6.391, -6.378], [0.005, 1.274, -6.363], [2.531, 6.385, -6.36], [-2.54, 3.85, -6.339], [0.002, 8.95, -6.317], [2.544, 3.824, -6.303], [-0.018, 6.382, -6.292], [0.003, 3.819, -6.254], [-3.837, 6.369, -5.447], [3.814, 6.377, -5.445], [-3.817, 3.854, -5.431], [1.295, 6.389, -5.414], [3.83, 3.826, -5.413], [1.277, 3.823, -5.391], [-1.285, 6.395, -5.413], [-1.281, 3.818, -5.394], [-3.83, 5.11, -4.525], [1.285, 7.671, -4.519], [1.283, 2.538, -4.518], [3.829, 5.106, -4.525], [-1.286, 5.115, -4.507], [-1.281, 7.66, -4.512], [-1.283, 2.537, -4.522], [1.282, 5.11, -4.505], [5.108, 5.113, -3.619], [-0.0, 2.545, -3.616], [-2.552, 2.553, -3.613], [-2.558, 5.113, -3.611], [2.554, 2.55, -3.609], [2.557, 5.112, -3.61], [-0.001, 5.112, -3.61], [0.002, 7.669, -3.614], [0.0, 1.278, -2.71], [0.0, 3.832, -2.71], [-2.555, 3.832, -2.71], [-2.555, 6.387, -2.71], [2.555, 3.832, -2.71], [2.555, 6.387, -2.71], [0.0, 6.387, -2.71], [0.0, 8.942, -2.71], [-3.832, 3.832, -1.807], [1.278, 1.278, -1.807], [3.832, 6.387, -1.807], [-1.278, 3.832, -1.807], [-1.278, 6.387, -1.807], [3.832, 3.832, -1.807], [1.278, 3.832, -1.807], [1.278, 6.387, -1.807], [-3.832, 5.11, -0.903], [1.278, 2.555, -0.903], [-1.278, 2.555, -0.903], [-1.278, 5.11, -0.903], [-1.278, 7.665, -0.903], [3.832, 5.11, -0.903], [1.278, 5.11, -0.903], [1.278, 7.665, -0.903], [-2.555, 2.555, 0.0], [-2.555, 5.11, 0.0], [5.11, 5.11, 0.0], [0.0, 2.555, 0.0], [0.0, 5.11, 0.0], [0.0, 7.665, 0.0], [2.555, 2.555, 0.0], [2.555, 5.11, 0.0], [-2.555, 3.832, 0.903], [-2.555, 6.387, 0.903], [0.0, 1.278, 0.903], [0.0, 3.832, 0.903], [0.0, 6.387, 0.903], [0.0, 8.942, 0.903], [2.555, 3.832, 0.903], [2.555, 6.387, 0.903], [3.832, 6.387, 1.807], [-1.278, 3.832, 1.807], [-3.832, 3.832, 1.807], [1.278, 1.278, 1.807], [1.278, 3.832, 1.807], [1.278, 6.387, 1.807], [-1.278, 6.387, 1.807], [3.832, 3.832, 1.807], [-1.278, 2.555, 2.71], [-1.278, 5.11, 2.71], [-3.832, 5.11, 2.71], [1.278, 2.555, 2.71], [1.278, 5.11, 2.71], [1.278, 7.665, 2.71], [-1.278, 7.665, 2.71], [3.832, 5.11, 2.71], [5.113, 5.096, 3.614], [0.0, 2.544, 3.607], [2.546, 7.663, 3.615], [-2.556, 5.104, 3.618], [2.562, 2.551, 3.612], [2.552, 5.11, 3.609], [0.0, 5.104, 3.612], [0.002, 7.663, 3.619], [2.567, 3.833, 4.498], [-0.008, 3.825, 4.495], [0.001, 1.261, 4.508], [-2.577, 3.83, 4.518], [0.0, 8.934, 4.528], [2.533, 6.388, 4.519], [-2.542, 6.38, 4.52], [-0.001, 6.385, 4.523], [-1.288, 1.279, 5.386], [1.288, 3.824, 5.37], [-1.3, 3.827, 5.4], [-1.274, 8.936, 5.42], [-3.819, 6.365, 5.415], [-1.253, 6.378, 5.445], [1.246, 6.399, 5.449], [-3.845, 3.841, 5.463], [-1.283, 2.541, 6.255], [1.29, 2.578, 6.266], [3.826, 5.112, 6.312], [1.273, 5.056, 6.302], [-1.239, 5.096, 6.336], [-1.274, 7.675, 6.34], [-3.825, 5.116, 6.366], [1.259, 7.68, 6.392], [2.538, 5.208, 7.109], [0.0, 2.61, 7.075], [-2.569, 7.597, 7.156], [-0.021, 0.051, 7.237], [0.016, 4.847, 7.215], [-2.526, 2.55, 7.27], [-2.475, 5.087, 7.296], [-0.036, 7.776, 7.324], [2.491, 6.315, 8.063], [0.04, 1.483, 8.088], [-2.593, 6.426, 8.097], [-2.365, 3.795, 8.136], [-0.096, 9.099, 8.23], [1.268, 1.395, 8.976], [-0.393, 3.426, 9.232], [0.772, 5.912, 9.206], [-1.427, 7.732, 9.379], [3.873, 5.646, 9.563], [-3.613, 3.909, 9.789], [-1.561, 5.401, 11.046], [1.987, 4.135, 11.061], [-1.687, 2.678, 11.35], [0.933, 1.432, 11.322], [-0.472, 9.195, 11.621], [0.882, 6.768, 11.66], [-3.287, 4.195, 13.016], [0.099, 4.07, 12.971], [3.294, 5.868, 13.086], [-1.907, 7.321, 12.951], [0.888, 1.528, 14.682], [0.901, 6.631, 14.731], [-0.382, 9.158, 14.625], [-1.601, 5.379, 14.736], [2.136, 4.06, 14.701], [-1.656, 2.822, 14.732], [-3.476, 4.125, 16.363], [0.141, 4.046, 16.397], [3.454, 5.854, 16.385], [-1.625, 7.419, 16.375], [0.89, 1.526, 18.056], [0.903, 6.637, 18.033], [-0.368, 9.204, 18.074], [-1.656, 5.386, 18.081], [2.176, 4.058, 18.083], [-1.682, 2.79, 18.088], [-3.451, 4.126, 19.774], [0.115, 4.052, 19.743], [3.407, 5.796, 19.791], [-1.579, 7.464, 19.812]]}}, {"contact_face": "(100)", "contact_strains_percent": [4.7, 2.9], "area_angstrom2": 52.2, "formula": "B70Ga14N70Nb23", "electron_barrier_eV": 3.38, "hole_barrier_eV": 2.4, "interface_energy_J_per_m2": 4.3, "rough_electron_barriers_at_the_semiconductors_upper_and_lower_faces_from_the_field_in_its_middle_eV": [3.02, 3.75], "k_mesh": [4, 4, 1], "largest_force_eV_per_angstrom": 0.307, "relaxation_settled": true, "thickest_mixed_layer_angstrom": 0.1, "contact_atoms": 37, "contact_atoms_over_3.6_angstrom_from_the_semiconductors": 21, "structure_from_the_learned_potential": {"lattice_angstrom": [[5.11, 5.11, 0.0], [-5.11, 5.11, 0.0], [-4.22, -0.086, 28.66]], "species": ["Ga", "Ga", "Nb", "Nb", "Ga", "Ga", "Nb", "Nb", "N", "Nb", "B", "B", "B", "B", "B", "N", "N", "N", "N", "N", "N", "N", "N", "B", "B", "B", "B", "B", "B", "B", "B", "N", "N", "N", "N", "N", "N", "N", "N", "B", "B", "B", "B", "B", "B", "B", "B", "N", "N", "N", "N", "N", "N", "N", "N", "B", "B", "B", "B", "B", "B", "B", "B", "N", "N", "N", "N", "N", "N", "N", "N", "B", "B", "B", "B", "B", "B", "B", "B", "N", "N", "N", "N", "N", "N", "N", "N", "B", "B", "B", "B", "B", "B", "B", "B", "N", "N", "N", "N", "N", "N", "N", "N", "B", "B", "B", "B", "B", "B", "B", "B", "N", "N", "N", "N", "N", "N", "N", "N", "B", "B", "B", "B", "B", "B", "B", "B", "N", "N", "N", "N", "N", "N", "N", "N", "B", "B", "B", "B", "B", "B", "B", "B", "N", "N", "N", "N", "N", "B", "Nb", "Nb", "Ga", "Ga", "Nb", "Nb", "Nb", "Nb", "Ga", "Ga", "Nb", "Nb", "Ga", "Ga", "Nb", "Nb", "Nb", "Nb", "Ga", "Ga", "Nb", "Nb", "Ga", "Ga", "Nb", "Nb", "Nb", "Nb"], "cartesian_positions_angstrom": [[0.968, 8.98, -10.471], [3.56, 6.394, -10.432], [-2.349, 5.684, -9.667], [0.086, 3.216, -9.489], [-0.304, 7.483, -9.074], [1.974, 5.138, -9.041], [-0.066, 0.17, -8.25], [-2.514, 2.762, -8.188], [-1.227, 4.818, -8.127], [2.404, 2.726, -7.996], [-0.017, 2.551, -7.184], [-2.502, 5.09, -7.186], [-0.186, 5.033, -7.118], [-0.002, 7.669, -7.094], [2.71, 5.117, -7.066], [0.008, 6.338, -6.344], [2.567, 6.385, -6.334], [-2.552, 6.359, -6.343], [0.002, 1.329, -6.331], [0.001, 8.902, -6.312], [-2.576, 3.878, -6.294], [0.012, 3.827, -6.275], [2.566, 3.903, -6.225], [-3.828, 6.379, -5.449], [1.275, 8.953, -5.426], [-1.267, 1.292, -5.431], [1.309, 6.383, -5.42], [-1.319, 6.383, -5.402], [-1.314, 3.824, -5.387], [-1.252, 8.942, -5.394], [1.29, 3.838, -5.365], [1.281, 7.662, -4.518], [-1.275, 2.56, -4.506], [-3.844, 5.117, -4.509], [-1.288, 5.105, -4.504], [1.284, 2.545, -4.509], [-1.277, 7.655, -4.506], [1.28, 5.119, -4.499], [3.853, 5.113, -4.507], [5.114, 5.116, -3.606], [0.009, 2.554, -3.604], [-2.554, 2.55, -3.609], [-2.568, 5.112, -3.607], [2.552, 2.552, -3.606], [2.568, 5.114, -3.606], [-0.0, 5.116, -3.606], [0.007, 7.657, -3.611], [0.0, 1.278, -2.71], [0.0, 3.832, -2.71], [-2.555, 3.832, -2.71], [-2.555, 6.387, -2.71], [2.555, 3.832, -2.71], [2.555, 6.387, -2.71], [0.0, 6.387, -2.71], [0.0, 8.942, -2.71], [-3.832, 3.832, -1.807], [1.278, 1.278, -1.807], [3.832, 6.387, -1.807], [-1.278, 3.832, -1.807], [-1.278, 6.387, -1.807], [3.832, 3.832, -1.807], [1.278, 3.832, -1.807], [1.278, 6.387, -1.807], [-3.832, 5.11, -0.903], [1.278, 2.555, -0.903], [-1.278, 2.555, -0.903], [-1.278, 5.11, -0.903], [-1.278, 7.665, -0.903], [3.832, 5.11, -0.903], [1.278, 5.11, -0.903], [1.278, 7.665, -0.903], [-2.555, 2.555, 0.0], [-2.555, 5.11, 0.0], [5.11, 5.11, 0.0], [0.0, 2.555, 0.0], [0.0, 5.11, 0.0], [0.0, 7.665, 0.0], [2.555, 2.555, 0.0], [2.555, 5.11, 0.0], [-2.555, 3.832, 0.903], [-2.555, 6.387, 0.903], [0.0, 1.278, 0.903], [0.0, 3.832, 0.903], [0.0, 6.387, 0.903], [0.0, 8.942, 0.903], [2.555, 3.832, 0.903], [2.555, 6.387, 0.903], [3.832, 6.387, 1.807], [-1.278, 3.832, 1.807], [-3.832, 3.832, 1.807], [1.278, 1.278, 1.807], [1.278, 3.832, 1.807], [1.278, 6.387, 1.807], [-1.278, 6.387, 1.807], [3.832, 3.832, 1.807], [-1.278, 2.555, 2.71], [-1.278, 5.11, 2.71], [-3.832, 5.11, 2.71], [1.278, 2.555, 2.71], [1.278, 5.11, 2.71], [1.278, 7.665, 2.71], [-1.278, 7.665, 2.71], [3.832, 5.11, 2.71], [5.104, 5.097, 3.609], [0.001, 2.557, 3.603], [2.558, 7.665, 3.609], [-2.548, 5.098, 3.607], [2.558, 2.562, 3.608], [2.554, 5.126, 3.604], [0.002, 5.117, 3.605], [-0.004, 7.66, 3.613], [0.006, 3.843, 4.495], [0.005, 1.267, 4.502], [-2.554, 3.819, 4.512], [-2.544, 6.381, 4.5], [2.563, 3.854, 4.503], [0.003, 6.392, 4.517], [-0.01, 8.927, 4.523], [2.554, 6.395, 4.521], [-3.821, 6.351, 5.367], [1.287, 3.855, 5.381], [-1.262, 3.839, 5.399], [3.836, 6.38, 5.402], [-1.272, 6.397, 5.409], [1.273, 8.908, 5.415], [1.275, 6.423, 5.42], [3.822, 3.836, 5.441], [1.297, 2.579, 6.232], [-3.856, 5.074, 6.276], [-1.253, 2.55, 6.304], [-1.266, 5.125, 6.306], [1.286, 5.113, 6.342], [1.275, 7.664, 6.345], [3.833, 5.107, 6.362], [-1.316, 7.665, 6.378], [0.043, 2.449, 7.056], [-2.609, 5.039, 7.161], [0.024, 5.248, 7.184], [-2.618, 7.618, 7.175], [2.559, 5.247, 7.224], [-2.51, 2.546, 7.269], [0.025, 10.19, 7.278], [-0.017, 7.697, 7.334], [-2.47, 3.81, 8.04], [0.316, 1.332, 8.037], [2.628, 6.411, 8.144], [-0.008, 6.405, 8.158], [-0.079, 8.981, 8.202], [-3.2, 6.437, 8.397], [1.113, 3.31, 9.012], [-1.362, 5.168, 9.12], [-0.949, 1.366, 9.62], [-3.588, 3.752, 9.635], [1.439, 5.963, 9.82], [-1.106, 8.636, 10.047], [-3.426, 6.171, 11.0], [-0.912, 3.539, 11.24], [-0.714, 6.347, 11.458], [1.809, 3.813, 11.498], [1.154, 8.215, 12.181], [3.77, 5.624, 12.146], [-2.106, 5.029, 13.114], [0.531, 2.381, 13.129], [0.686, 5.198, 13.518], [-1.827, 7.774, 13.511], [-1.854, 2.66, 14.351], [-4.409, 5.18, 14.385], [0.514, 7.564, 14.764], [3.062, 5.017, 14.735], [-1.368, 5.656, 15.633], [1.172, 3.128, 15.62], [-3.294, 3.714, 16.505], [-0.754, 1.217, 16.434], [1.57, 6.067, 16.804], [-0.963, 8.66, 16.842], [-0.924, 3.541, 17.709], [-3.402, 6.173, 17.516]]}, "structure_relaxed_in_r2scan": {"lattice_angstrom": [[5.11, 5.11, 0.0], [-5.11, 5.11, 0.0], [-4.234, -0.059, 28.66]], "species": ["Ga", "Ga", "Nb", "Nb", "Ga", "Ga", "Nb", "Nb", "N", "Nb", "B", "B", "B", "B", "B", "N", "N", "N", "N", "N", "N", "N", "N", "B", "B", "B", "B", "B", "B", "B", "B", "N", "N", "N", "N", "N", "N", "N", "N", "B", "B", "B", "B", "B", "B", "B", "B", "N", "N", "N", "N", "N", "N", "N", "N", "B", "B", "B", "B", "B", "B", "B", "B", "N", "N", "N", "N", "N", "N", "N", "N", "B", "B", "B", "B", "B", "B", "B", "B", "N", "N", "N", "N", "N", "N", "N", "N", "B", "B", "B", "B", "B", "B", "B", "B", "N", "N", "N", "N", "N", "N", "N", "N", "B", "B", "B", "B", "B", "B", "B", "B", "N", "N", "N", "N", "N", "N", "N", "N", "B", "B", "B", "B", "B", "B", "B", "B", "N", "N", "N", "N", "N", "N", "N", "N", "B", "B", "B", "B", "B", "B", "B", "B", "N", "N", "N", "N", "N", "B", "Nb", "Nb", "Ga", "Ga", "Nb", "Nb", "Nb", "Nb", "Ga", "Ga", "Nb", "Nb", "Ga", "Ga", "Nb", "Nb", "Nb", "Nb", "Ga", "Ga", "Nb", "Nb", "Ga", "Ga", "Nb", "Nb", "Nb", "Nb"], "cartesian_positions_angstrom": [[0.988, 8.986, -10.466], [3.615, 6.429, -10.432], [-2.288, 5.689, -9.667], [0.062, 3.362, -9.476], [-0.296, 7.478, -9.081], [2.036, 5.191, -9.041], [-0.066, 0.127, -8.199], [-2.512, 2.797, -8.188], [-1.234, 4.8, -8.129], [2.426, 2.747, -7.995], [-0.009, 2.544, -7.188], [-2.524, 5.119, -7.172], [-0.182, 5.023, -7.12], [0.024, 7.665, -7.11], [2.721, 5.107, -7.045], [0.005, 6.334, -6.362], [2.553, 6.383, -6.355], [-2.545, 6.369, -6.342], [-0.001, 1.326, -6.339], [0.001, 8.899, -6.326], [-2.574, 3.88, -6.309], [0.004, 3.821, -6.28], [2.568, 3.892, -6.242], [-3.83, 6.382, -5.46], [1.274, 8.947, -5.443], [-1.269, 1.292, -5.448], [1.302, 6.376, -5.436], [-1.315, 6.388, -5.416], [-1.318, 3.818, -5.395], [-1.252, 8.944, -5.41], [1.292, 3.832, -5.38], [1.275, 7.655, -4.531], [-1.289, 2.552, -4.514], [-3.841, 5.114, -4.525], [-1.285, 5.11, -4.516], [1.286, 2.549, -4.518], [-1.272, 7.657, -4.519], [1.275, 5.114, -4.506], [3.851, 5.119, -4.516], [5.116, 5.116, -3.617], [0.003, 2.551, -3.617], [-2.563, 2.551, -3.617], [-2.567, 5.112, -3.616], [2.556, 2.551, -3.613], [2.565, 5.114, -3.615], [-0.005, 5.114, -3.611], [0.003, 7.661, -3.618], [0.0, 1.278, -2.71], [0.0, 3.832, -2.71], [-2.555, 3.832, -2.71], [-2.555, 6.387, -2.71], [2.555, 3.832, -2.71], [2.555, 6.387, -2.71], [0.0, 6.387, -2.71], [0.0, 8.942, -2.71], [-3.832, 3.832, -1.807], [1.278, 1.278, -1.807], [3.832, 6.387, -1.807], [-1.278, 3.832, -1.807], [-1.278, 6.387, -1.807], [3.832, 3.832, -1.807], [1.278, 3.832, -1.807], [1.278, 6.387, -1.807], [-3.832, 5.11, -0.903], [1.278, 2.555, -0.903], [-1.278, 2.555, -0.903], [-1.278, 5.11, -0.903], [-1.278, 7.665, -0.903], [3.832, 5.11, -0.903], [1.278, 5.11, -0.903], [1.278, 7.665, -0.903], [-2.555, 2.555, 0.0], [-2.555, 5.11, 0.0], [5.11, 5.11, 0.0], [0.0, 2.555, 0.0], [0.0, 5.11, 0.0], [0.0, 7.665, 0.0], [2.555, 2.555, 0.0], [2.555, 5.11, 0.0], [-2.555, 3.832, 0.903], [-2.555, 6.387, 0.903], [0.0, 1.278, 0.903], [0.0, 3.832, 0.903], [0.0, 6.387, 0.903], [0.0, 8.942, 0.903], [2.555, 3.832, 0.903], [2.555, 6.387, 0.903], [3.832, 6.387, 1.807], [-1.278, 3.832, 1.807], [-3.832, 3.832, 1.807], [1.278, 1.278, 1.807], [1.278, 3.832, 1.807], [1.278, 6.387, 1.807], [-1.278, 6.387, 1.807], [3.832, 3.832, 1.807], [-1.278, 2.555, 2.71], [-1.278, 5.11, 2.71], [-3.832, 5.11, 2.71], [1.278, 2.555, 2.71], [1.278, 5.11, 2.71], [1.278, 7.665, 2.71], [-1.278, 7.665, 2.71], [3.832, 5.11, 2.71], [5.105, 5.101, 3.605], [-0.001, 2.556, 3.605], [2.556, 7.671, 3.608], [-2.552, 5.104, 3.607], [2.56, 2.563, 3.606], [2.558, 5.116, 3.61], [-0.001, 5.123, 3.612], [-0.004, 7.673, 3.612], [0.01, 3.847, 4.505], [-0.008, 1.265, 4.505], [-2.555, 3.826, 4.52], [-2.542, 6.388, 4.507], [2.566, 3.846, 4.516], [-0.003, 6.405, 4.525], [-0.015, 8.936, 4.53], [2.549, 6.395, 4.52], [-3.83, 6.366, 5.361], [1.296, 3.864, 5.39], [-1.266, 3.839, 5.406], [3.826, 6.383, 5.411], [-1.275, 6.397, 5.436], [1.267, 8.922, 5.421], [1.271, 6.415, 5.438], [3.821, 3.84, 5.454], [1.298, 2.584, 6.242], [-3.866, 5.098, 6.278], [-1.253, 2.555, 6.298], [-1.28, 5.119, 6.311], [1.3, 5.118, 6.34], [1.267, 7.673, 6.35], [3.831, 5.118, 6.368], [-1.313, 7.672, 6.375], [0.033, 2.47, 7.052], [-2.627, 5.051, 7.15], [0.051, 5.174, 7.219], [-2.604, 7.65, 7.197], [2.566, 5.212, 7.269], [-2.519, 2.546, 7.264], [0.013, 10.201, 7.27], [-0.031, 7.685, 7.326], [-2.483, 3.826, 8.025], [0.296, 1.369, 8.048], [2.655, 6.419, 8.137], [-0.021, 6.402, 8.157], [-0.077, 8.981, 8.181], [-3.25, 6.427, 8.416], [1.126, 3.324, 9.063], [-1.371, 5.157, 9.09], [-0.986, 1.368, 9.584], [-3.634, 3.76, 9.61], [1.427, 5.942, 9.773], [-1.159, 8.653, 9.942], [-3.453, 6.173, 11.027], [-0.928, 3.562, 11.236], [-0.708, 6.389, 11.418], [1.81, 3.868, 11.514], [1.192, 8.237, 12.211], [3.801, 5.653, 12.14], [-2.084, 5.073, 13.12], [0.524, 2.434, 13.143], [0.698, 5.25, 13.522], [-1.8, 7.827, 13.458], [-1.878, 2.685, 14.342], [-4.401, 5.224, 14.38], [0.507, 7.608, 14.78], [3.081, 5.052, 14.737], [-1.353, 5.705, 15.634], [1.193, 3.192, 15.622], [-3.285, 3.767, 16.508], [-0.728, 1.273, 16.431], [1.602, 6.113, 16.814], [-0.968, 8.703, 16.856], [-0.901, 3.631, 17.69], [-3.384, 6.218, 17.532]]}}], "notes_on_the_results": {"notes": ["the search could add or remove atoms at the chemical potentials given, as if from a reservoir, and the interface energy includes what that gained; had the two crystals been their only source, with pure elements left over, the same cells would give 4.32 J/m², or less if those elements reacted in turn"]}, "run_times": ["structure search with the learned potential PET-MAD, 3 runs (177 to 193 atoms): 1,120 to 1,193 s each on 16 vCPUs (AMD EPYC).", "r²SCAN relaxation in our DFT code, 2 runs (177 to 193 atoms): 135 to 258 s each on 16 vCPUs (AMD EPYC).", "r²SCAN single point in our DFT code (193 atoms): 850 s on 16 vCPUs (AMD EPYC).", "r²SCAN single point in our DFT code (177 atoms): 97 s on 16 vCPUs (AMD EPYC)."]}